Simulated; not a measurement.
{"formula": "LaAcO2Te", "space_group": "I4mm", "property": "refractive index and optical absorption", "method": {"name": "r²SCAN by independent particles, moved to HSE06's gap, without excitons, local fields, phonons or spin–orbit coupling", "program": "dft", "known_error": "In our tests on 54 crystals with direct gaps over 1.2 eV, it missed the refractive index measured below the gap by 3% on average, while Abbe numbers were about a quarter too high, and absorption near the edge was often only half the measured."}, "notes": ["If p, d or f levels of Te form a band edge, spin–orbit coupling mixes them, which can shrink the spread between polarisations. r²SCAN misplaces the f levels of La, so the transitions from or to them are unreliable.", "The onsets share the error of HSE06's gap. In our tests on 150 semiconductors to which it gave 1 to 4 eV, HSE06 missed the measured gap by 0.3 eV on average, and was up to about 1 eV too narrow in ionic ones.", "Coordinates of k are in the reciprocal axes of the conventional cell.", "The remaining notes are on the crystal's structure and ground state.", "The gap in r²SCAN is typically 20 to 30% too narrow, by our tests.", "With spin–orbit coupling a gap in r²SCAN is usually too narrow, so it needn't be nearer the real one than the gap without."], "caution": "Some of these results are doubtful; see the notes after them.", "structure": {"cell": {"a": 4.194, "c": 13.407}, "sites": [["La", "2a", 0, 0, 0], ["Ac", "2a", 0, 0, 0.3165], ["O", "4b", 0, 0.5, 0.4134], ["Te", "2a", 0, 0, 0.6572]], "relaxed_in": "r²SCAN", "starting_structure": "a calculated one from the Alexandria database"}, "values": {"refractive_index_at_long_wavelengths": 2.41, "electronic_permittivity": 5.8, "refractive_index_at_589_nm": 2.56, "refractive_index_at_589_nm_by_polarisation": {"across c": 2.62, "along c": 2.44}, "birefringence_at_long_wavelengths": 0.122, "birefringence_at_589_nm": 0.183, "abbe_number": 11, "onset_of_direct_absorption_at_1_per_μm_eV": 3.06, "onset_above_band_gap_eV": 0.18, "onset_of_direct_absorption_at_10_per_μm_eV": 3.23, "direct_absorption_at_589_nm_per_μm": 0, "efficiency_of_an_ideal_solar_cell_0.5_μm_thick_by_direct_absorption_percent": 3.6}, "ground_state": {"method": "r²SCAN", "program": "dft", "energy_above_hull_meV_per_atom": 6, "magnetic_order": "none"}, "notes_on_the_results": {"notes": ["Every transition is moved up by 0.35 eV, which makes the least direct gap 3.06 eV, as in HSE06. The band gap in HSE06 is 2.88 eV, and without phonons nothing is absorbed between the two.", "The transition across r²SCAN's least direct gap, at the zone-boundary point k = (0, 0, 1), is allowed: its Kane energy 2|p|²/m is 4.37 eV, as a mean over polarisations (6.6 across c and 0.00 along c). That is summed over the 2 transitions within about 0.03 eV of the lowest.", "Some polarisation reaches 1 per μm at 3.06 eV, and at 3.88 eV all of them do, a spread of 0.82 eV. By axis, it is first reached at 3.06 eV across c and 3.88 eV along c.", "Up to 10 eV, the mean ε₂, smoothed by 0.1 eV, has peaks of 10 at 5.1 eV and 9.4 at 6.2 eV.", "Sunlight (AM1.5G) offers 2.6 mA/cm² above the band gap of 2.88 eV, of which a film 500 nm thick on a mirror, with no reflection at its front, absorbs 1.5 by direct transitions. With only the radiative loss of a perfect absorber with that gap, a film's efficiency would be 3.6%.", "Spin–orbit coupling, which is left out, narrows the least direct gap by 0.33 eV, and may move the onsets by as much. The Abbe number would be lower, with the edge so near to blue light. A solar cell's efficiency could be far from this one."]}, "run_times": {"this_property": ["HSE06 single point with band energies (5 atoms, 72 k-points, bands at 3 k-points): 11 s on 16 vCPUs (AMD EPYC).", "r²SCAN single point with independent-particle optics, 2 runs (5 atoms, 147 k-points): 16 s (1 k-point for the optics, 35 empty bands) and 68 s (47 empty bands, k·p interpolation between the k-points) on 4 vCPUs.", "Together these used 8.5 vCPU-minutes."]}}